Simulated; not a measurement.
{"material": "P2₁/c HfO₂(10-1) on Im-3m Fe(110)", "what": "A dielectric film's permittivity, and the inverse capacitance of its ideal interface, calculated in r²SCAN+rVV10", "check_against_measurements": "The interface capacitance from this method failed its check against measurements, so it is only an ideal, abrupt interface's and shouldn't be taken for a real device's. On six measured capacitors it did worse than guessing, being about 60 m²/F too low for two of amorphous Al₂O₃, for which sapphire stood in, and from 7 too low to 9 too high for the others. The permittivities were far better than guessing, but also missed the bars that were set beforehand: the static one through a few crystals with soft modes, and the electronic one narrowly.", "cell": {"method": "Both lattices are from r²SCAN+rVV10 in VASP, and the electrode is strained to fit the film. This is the pair's smallest fit, whose faces needn't be those that would grow. The learned potential PET-MAD, with D3's dispersion, relaxed 32 placings and chose the endings and how the two lie. The potential has no spin, so it held the electrode rigid, with stand-ins for any Fe or Co. r²SCAN+rVV10 in our DFT code then relaxed the stack to 0.01 eV/Å, within any symmetry that it nearly had, and with the electrode's last 3 Å held where that potential left it. In DFT the electrode started as a ferromagnet. It wasn't searched for unstable modes, and nothing tests whether the two would react.", "film": {"bulk_lattice_lengths_A": [5.093, 5.17, 5.267], "atoms": 72, "thickness_between_outer_atoms_A": 23.7, "plane_at_the_interface_before_relaxing": "1 O"}, "electrode": {"bulk_lattice_lengths_A": [2.855, 2.855, 2.855], "atoms": 30, "thickness_between_outer_atoms_A": 8.2, "plane_at_the_interface_before_relaxing": "6 Fe", "strain_in_the_plane": "+4.6% and −4.2%"}, "shortest_distance_across": "2.01 Å, from the electrode's Fe to the film's O"}, "definitions": "The permittivity is along the film's normal. For a film of thickness t, 1/C per area is t/(ε ε₀) plus this one interface's inverse capacitance, and a capacitor's other interface adds its own. t counts from where the film would begin if all its atoms had the density of its middle, and each Å by which that plane is moved into the film adds 11.29/ε m²/F. A negative value only means that the film acts thinner than t. The added oxide thickness is the same quantity in Å of SiO₂. The electrode's imperfect screening is included. A small part of that, the Fermi level's rise within its bands, was worked out from its levels outside the program. Here t counts from 1.26 Å above the electrode's highest atom. Our DFT code's own output counts t from the input's dielectric_boundary, midway between the two sides, and lacks that small part, so it prints another value.", "with_relaxed_ions": {"method": "r²SCAN+rVV10, on 5×4 k-points with 0.15 eV of Gaussian smearing. A charged sheet over the film draws in 3×10¹² electrons per cm², and the values come from a straight line through the potential's change in the film. The ions relax in its field, at 0 K, with the film free along its normal and in shear but clamped in its plane. Constant forces cancel those that the first relaxation left.", "program": "Our DFT code (PAW, 500 eV)", "known_error": "The permittivity was a median of 4% from measurements at room temperature, on 39 crystals, but four of the five measured above 30 came out 18 to 110% too high. The inverse capacitance failed its check, and in trials on about 40 stacks a thicker film, a tighter relaxation or an electrode's finer k-mesh moved it by up to 0.8 m²/F, but for one that then fell into another structure.", "warnings": ["Some of these results are doubtful; see the notes after them."], "moment_of_the_cell_bohr_magnetons": 80.8, "errors_from_the_lines_bend_and_any_leak_alone": {"permittivity": 0.2, "inverse_capacitance_m2_per_F": 0.09}, "static_permittivity": 16.2, "inverse_interface_capacitance_m2_per_F": -0.2, "added_oxide_thickness_A": -0.1, "notes_on_the_results": {"warnings": ["The gate stack's results may be inaccurate because the permittivity varies by 1.1% near the middle of the film. Use a thicker film of one material."]}}, "with_frozen_ions": {"method": "r²SCAN+rVV10, on 5×4 k-points with 0.15 eV of Gaussian smearing. A charged sheet over the film draws in 3×10¹² electrons per cm², and the values come from a straight line through the potential's change in the film. The ions are frozen.", "program": "Our DFT code (PAW, 500 eV)", "known_error": "The permittivity was 5% too high on average, against 36 measured crystals. This inverse capacitance wasn't compared with measurements. A k-mesh twice as fine moved it by up to 0.3 m²/F on ten electrodes. VASP repeated it within 0.5 on five of the six stacks that had a value in both codes.", "moment_of_the_cell_bohr_magnetons": 80.8, "errors_from_the_lines_bend_and_any_leak_alone": {"permittivity": 0.004, "inverse_capacitance_m2_per_F": 0.03}, "electronic_permittivity": 4.43, "inverse_interface_capacitance_m2_per_F": -0.5, "added_oxide_thickness_A": -0.2}, "bulk_crystal": {"method": "The dielectric response of the film's bulk crystal in r²SCAN+rVV10, along the film's normal, at 0 K and in a fixed cell", "program": "our DFT code", "known_error": "Against measurements, the electronic value was 5% too high on average (41 crystals). The static one was a median of 5% off (43), but up to 60% too high where a mode is soft, and over three times too high in rutile.", "pressure_at_this_lattice_GPa": 0.5, "static_permittivity": 16.1, "electronic_permittivity": 4.43}, "structure": {"about": "As relaxed above. The first 72 atoms are the film's.", "cell_in_the_plane_A": [[5.17, 0.0], [0.0, 6.701]], "symbols": "O Hf O O Hf O O Hf O O Hf O O Hf O O Hf O O Hf O O Hf O O Hf O O Hf O O Hf O O Hf O O Hf O O Hf O O Hf O O Hf O O Hf O O Hf O O Hf O O Hf O O Hf O O Hf O O Hf O O Hf O Fe Fe Fe Fe Fe Fe Fe Fe Fe Fe Fe Fe Fe Fe Fe Fe Fe Fe Fe Fe Fe Fe Fe Fe Fe Fe Fe Fe Fe Fe", "positions_A": "5.05 2.56 39.15; 5.00 4.32 38.18; 3.96 6.28 38.28; 1.22 5.91 38.03; 0.08 1.06 37.84; 0.63 3.18 36.81; 3.26 4.06 37.23; 2.73 6.06 36.58; 3.80 1.33 36.38; 1.35 0.91 36.10; 2.38 2.85 35.84; 1.90 4.82 35.16; 4.43 5.84 35.28; 4.97 1.07 34.51; 3.93 3.05 34.36; 1.25 2.58 34.05; 0.23 4.58 34.00; 0.78 6.51 33.28; 3.38 0.87 33.24; 2.81 2.83 32.52; 3.86 4.80 32.41; 1.36 4.34 32.13; 2.39 6.29 32.01; 1.80 1.53 31.32; 4.38 2.61 31.24; 4.98 4.56 30.58; 3.94 6.54 30.44; 1.26 6.06 30.16; 0.23 1.33 30.03; 0.84 3.27 29.37; 3.42 4.36 29.27; 2.82 6.30 28.60; 3.85 1.57 28.46; 1.36 1.10 28.19; 2.39 3.07 28.06; 1.78 5.01 27.40; 4.36 6.10 27.28; 4.98 1.34 26.62; 3.94 3.32 26.49; 1.27 2.84 26.22; 0.23 4.81 26.08; 0.85 6.75 25.43; 3.44 1.14 25.30; 2.82 3.08 24.65; 3.86 5.06 24.51; 1.36 4.58 24.24; 2.39 6.55 24.10; 1.77 1.79 23.46; 4.35 2.88 23.32; 4.98 4.82 22.67; 3.93 6.80 22.52; 1.27 6.32 22.27; 0.23 1.59 22.13; 0.87 3.53 21.49; 3.46 4.63 21.32; 2.81 6.56 20.68; 3.86 1.84 20.55; 1.35 1.36 20.30; 2.39 3.34 20.15; 1.72 5.26 19.53; 4.27 6.39 19.27; 4.99 1.62 18.73; 3.95 3.58 18.59; 1.30 3.09 18.27; 0.22 5.08 18.11; 0.92 0.32 17.60; 3.61 1.49 17.24; 2.82 3.41 16.72; 3.88 5.23 16.59; 1.37 4.84 16.36; 2.47 6.74 16.37; 1.84 1.99 15.44; 2.17 0.47 6.00; 1.31 1.58 8.01; 2.18 0.47 10.02; 1.29 1.62 12.01; 2.19 0.51 13.89; 3.03 2.70 6.00; 2.17 3.82 8.01; 3.02 2.72 10.04; 2.16 3.85 12.10; 3.15 2.70 14.03; 3.89 4.93 6.00; 3.03 6.05 8.01; 3.91 4.93 10.05; 3.06 6.03 12.05; 3.89 4.94 14.20; 4.76 0.47 6.00; 3.89 1.58 8.01; 4.77 0.46 10.02; 3.90 1.60 12.01; 4.75 0.48 13.99; 0.45 2.70 6.00; 4.76 3.82 8.01; 0.43 2.72 10.03; 4.76 3.83 12.12; 0.47 2.71 14.16; 1.31 4.93 6.00; 0.45 6.05 8.01; 1.32 4.94 10.05; 0.47 6.05 12.06; 1.31 5.03 14.23"}, "run_times": ["structure search with the learned potential PET-MAD and D3 (102 atoms): 204 s on 16 vCPUs (AMD EPYC).", "r²SCAN+rVV10 relaxation of the stack in our DFT code (102 atoms): 819 s on 32 vCPUs (AMD EPYC).", "r²SCAN+rVV10 gating of the stack with frozen ions in our DFT code (102 atoms): 946 s on 32 vCPUs (AMD EPYC).", "r²SCAN+rVV10 gating of the stack with relaxed ions in our DFT code (102 atoms): 2,823 s on 60 vCPUs (Intel Xeon).", "r²SCAN+rVV10 dielectric response of the bulk crystal in our DFT code (12 atoms): 84 s on 16 vCPUs (AMD EPYC)."]}